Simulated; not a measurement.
{"series": "Ions by the loss of H from SiH₃₋ₙIₙ, in the gas", "what_changes": "the number of H ligands that I replaces, n", "about": "These values are gathered from the members' own records, and the series may have further members that aren't given here. A pair of members is compared in the methods that have both. The methods disagree on it if two put it in opposite orders, each by more than any stated margin, and it's otherwise too close to tell if one is within that margin. Signs are counted likewise. A percentage is null where the mean size is within the margin. Agreement between methods doesn't show that they're right.", "quantities": [{"quantity": "the threshold at 0 K of dissociative attachment, with the electron on what is lost, in eV", "methods_and_checks": ["A threshold is the least energy that an electron has to bring for the parts at rest, with no barrier or resonance calculated, and a negative one means that the step gives out energy. Single points in PySCF, in a triple-zeta basis with diffuse functions (quadruple zeta for CCSD(T)), on ωB97X-D3(BJ) structures, with a shared spin–orbit shift and, unless the value is vertical, zero-point energy. A member may never have been made. Each ion has the lowest form that any start reached. Other isomers weren't searched for, and may lie lower. Thresholds of attachment aren't checked against measurements."], "members": [{"member": "e⁻ + SiH3 → SiH2 + H⁻", "ωB97M-V": 2.05, "PBE0-D3(BJ)": 2.45, "r²SCAN-D4": 2.54, "B2GP-PLYP-D3(BJ)": 2.44, "CCSD(T)": 2.21}, {"member": "e⁻ + SiH2I → SiHI + H⁻", "ωB97M-V": 1.63, "PBE0-D3(BJ)": 1.98, "r²SCAN-D4": 2.04, "B2GP-PLYP-D3(BJ)": 1.99, "CCSD(T)": 1.77}, {"member": "e⁻ + SiHI2 → SiI2 + H⁻", "ωB97M-V": 1.24, "PBE0-D3(BJ)": 1.57, "r²SCAN-D4": 1.6, "B2GP-PLYP-D3(BJ)": 1.58, "CCSD(T)": 1.38}], "agreement": {"margin": 0.05, "all methods": {"on_each_member's_sign": {"agree": 3, "disagree": 0}, "on_each_pair's_order": {"agree": 3, "disagree": 0}}, "PBE0-D3(BJ) against ωB97M-V": {"on_each_member's_sign": {"agree": 3, "disagree": 0}, "on_each_pair's_order": {"agree": 3, "disagree": 0}, "mean_difference": 0.36, "mean_absolute_difference_as_percent_of_the_mean_size": 22.0, "mean_absolute_difference_in_changes_between_members_as_percent_of_their_mean_size": 8.6}, "r²SCAN-D4 against ωB97M-V": {"on_each_member's_sign": {"agree": 3, "disagree": 0}, "on_each_pair's_order": {"agree": 3, "disagree": 0}, "mean_difference": 0.42, "mean_absolute_difference_as_percent_of_the_mean_size": 25.6, "mean_absolute_difference_in_changes_between_members_as_percent_of_their_mean_size": 16.0}, "B2GP-PLYP-D3(BJ) against ωB97M-V": {"on_each_member's_sign": {"agree": 3, "disagree": 0}, "on_each_pair's_order": {"agree": 3, "disagree": 0}, "mean_difference": 0.363, "mean_absolute_difference_as_percent_of_the_mean_size": 22.2, "mean_absolute_difference_in_changes_between_members_as_percent_of_their_mean_size": 6.2}, "CCSD(T) against ωB97M-V": {"on_each_member's_sign": {"agree": 3, "disagree": 0}, "on_each_pair's_order": {"agree": 3, "disagree": 0}, "mean_difference": 0.147, "mean_absolute_difference_as_percent_of_the_mean_size": 8.9, "mean_absolute_difference_in_changes_between_members_as_percent_of_their_mean_size": 2.5}}}, {"quantity": "the threshold at 0 K of dissociative ionisation, in eV", "methods_and_checks": ["A threshold is the least energy that an electron has to bring for the parts at rest, with no barrier or resonance calculated, and a negative one means that the step gives out energy. Single points in PySCF, in a triple-zeta basis with diffuse functions (quadruple zeta for CCSD(T)), on ωB97X-D3(BJ) structures, with a shared spin–orbit shift and, unless the value is vertical, zero-point energy. A member may never have been made. Each ion has the lowest form that any start reached. Other isomers weren't searched for, and may lie lower. The check that follows covers only the members that are marked as within it. On 16 measured thresholds of dissociative ionisation (of halomethanes, three hydrides and three carbonyls), ωB97M-V is off by a mean of 0.25 eV (2.1%), which passes the limit of 3% that was set beforehand, as do its trends."], "members": [{"member": "e⁻ + SiH3 → SiH2⁺ + H + 2 e⁻", "ωB97M-V": 11.86, "PBE0-D3(BJ)": 11.96, "r²SCAN-D4": 12.09, "B2GP-PLYP-D3(BJ)": 11.85, "CCSD(T)": 12.03}, {"member": "e⁻ + SiH2I → SiHI⁺ + H + 2 e⁻", "ωB97M-V": 11.19, "PBE0-D3(BJ)": 11.21, "r²SCAN-D4": 11.26, "B2GP-PLYP-D3(BJ)": 11.14, "CCSD(T)": 11.26}, {"member": "e⁻ + SiHI2 → SiI2⁺ + H + 2 e⁻", "ωB97M-V": 10.76, "PBE0-D3(BJ)": 10.73, "r²SCAN-D4": 10.74, "B2GP-PLYP-D3(BJ)": 10.67, "CCSD(T)": 10.78}], "agreement": {"margin": 0.05, "all methods": {"on_each_member's_sign": {"agree": 3, "disagree": 0}, "on_each_pair's_order": {"agree": 3, "disagree": 0}}, "PBE0-D3(BJ) against ωB97M-V": {"on_each_member's_sign": {"agree": 3, "disagree": 0}, "on_each_pair's_order": {"agree": 3, "disagree": 0}, "mean_difference": 0.03, "mean_absolute_difference_as_percent_of_the_mean_size": 0.4, "mean_absolute_difference_in_changes_between_members_as_percent_of_their_mean_size": 11.8}, "r²SCAN-D4 against ωB97M-V": {"on_each_member's_sign": {"agree": 3, "disagree": 0}, "on_each_pair's_order": {"agree": 3, "disagree": 0}, "mean_difference": 0.0933, "mean_absolute_difference_as_percent_of_the_mean_size": 0.9, "mean_absolute_difference_in_changes_between_members_as_percent_of_their_mean_size": 22.7}, "B2GP-PLYP-D3(BJ) against ωB97M-V": {"on_each_member's_sign": {"agree": 3, "disagree": 0}, "on_each_pair's_order": {"agree": 3, "disagree": 0}, "mean_difference": -0.05, "mean_absolute_difference_as_percent_of_the_mean_size": 0.4, "mean_absolute_difference_in_changes_between_members_as_percent_of_their_mean_size": 7.3}, "CCSD(T) against ωB97M-V": {"on_each_member's_sign": {"agree": 3, "disagree": 0}, "on_each_pair's_order": {"agree": 3, "disagree": 0}, "mean_difference": 0.0867, "mean_absolute_difference_as_percent_of_the_mean_size": 0.8, "mean_absolute_difference_in_changes_between_members_as_percent_of_their_mean_size": 13.6}}}, {"quantity": "the threshold at 0 K of dissociative attachment, with the electron on what remains, in eV", "methods_and_checks": ["A threshold is the least energy that an electron has to bring for the parts at rest, with no barrier or resonance calculated, and a negative one means that the step gives out energy. Single points in PySCF, in a triple-zeta basis with diffuse functions (quadruple zeta for CCSD(T)), on ωB97X-D3(BJ) structures, with a shared spin–orbit shift and, unless the value is vertical, zero-point energy. A member may never have been made. Each ion has the lowest form that any start reached. Other isomers weren't searched for, and may lie lower. Thresholds of attachment aren't checked against measurements."], "members": [{"member": "e⁻ + SiH3 → SiH2⁻ + H", "ωB97M-V": 1.84, "PBE0-D3(BJ)": 1.79, "r²SCAN-D4": 1.84, "B2GP-PLYP-D3(BJ)": 1.92, "CCSD(T)": 1.86}, {"member": "e⁻ + SiH2I → SiHI⁻ + H", "ωB97M-V": 0.99, "PBE0-D3(BJ)": 0.97, "r²SCAN-D4": 1.04, "B2GP-PLYP-D3(BJ)": 1.05, "CCSD(T)": 1.01}, {"member": "e⁻ + SiHI2 → SiI2⁻ + H", "ωB97M-V": 0.29, "PBE0-D3(BJ)": 0.29, "r²SCAN-D4": 0.37, "B2GP-PLYP-D3(BJ)": 0.34, "CCSD(T)": 0.32}], "agreement": {"margin": 0.05, "all methods": {"on_each_member's_sign": {"agree": 3, "disagree": 0}, "on_each_pair's_order": {"agree": 3, "disagree": 0}}, "PBE0-D3(BJ) against ωB97M-V": {"on_each_member's_sign": {"agree": 3, "disagree": 0}, "on_each_pair's_order": {"agree": 3, "disagree": 0}, "mean_difference": -0.0233, "mean_absolute_difference_as_percent_of_the_mean_size": 2.2, "mean_absolute_difference_in_changes_between_members_as_percent_of_their_mean_size": 3.2}, "r²SCAN-D4 against ωB97M-V": {"on_each_member's_sign": {"agree": 3, "disagree": 0}, "on_each_pair's_order": {"agree": 3, "disagree": 0}, "mean_difference": 0.0433, "mean_absolute_difference_as_percent_of_the_mean_size": 4.2, "mean_absolute_difference_in_changes_between_members_as_percent_of_their_mean_size": 5.2}, "B2GP-PLYP-D3(BJ) against ωB97M-V": {"on_each_member's_sign": {"agree": 3, "disagree": 0}, "on_each_pair's_order": {"agree": 3, "disagree": 0}, "mean_difference": 0.0633, "mean_absolute_difference_as_percent_of_the_mean_size": 6.1, "mean_absolute_difference_in_changes_between_members_as_percent_of_their_mean_size": 1.9}, "CCSD(T) against ωB97M-V": {"on_each_member's_sign": {"agree": 3, "disagree": 0}, "on_each_pair's_order": {"agree": 3, "disagree": 0}, "mean_difference": 0.0233, "mean_absolute_difference_as_percent_of_the_mean_size": 2.2, "mean_absolute_difference_in_changes_between_members_as_percent_of_their_mean_size": 0.6}}}]}